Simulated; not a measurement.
{"formula": "BaMo4O8(PO4)2", "space_group": "I-42m", "property": "point defect", "of": {"defect": "N on O's site", "site": ["O", "8i", 0.1291, 0.1291, 0.5865]}, "method": {"name": "r²SCAN supercell at one k-point, searched from several starting structures in PBEsol, corrected for its size, and set against HSE06's band edges", "program": "VASP 6.6.1, with our DFT code for the band edges and the permittivity, and pydefect 0.10.1 for the correction", "known_error": "Twenty-four acceptors' levels were 0.26 eV from measured ones on average, and mostly too deep, and localised holes were up to 0.8 eV too deep; formation energies were 0.5 eV off for Schottky and Frenkel pairs, nearly all in halides, and a like calculation of neutral oxygen vacancies was 0.8 eV off."}, "notes": ["N₂ and O₂ are taken as no richer than at 1000 K and 1 bar, and all else is at 0 K.", "Only the nearest neighbours are listed, so longer bonds may be left out. In such a compound of Mo, HSE06's gap may be too wide as well as too narrow, and the levels' depths err with it. The edges' error also passes into the formation energies of charged states, and of those with a shallow or localised carrier.", "The remaining notes are on the crystal's structure and ground state.", "The gap in r²SCAN is typically 20 to 30% too narrow, by our tests."], "caution": "Some of these results are doubtful; see the notes after them.", "values": {"host_band_gap_eV": 3.21, "stable_charges": [1, 0, -1], "transition_levels": [{"charges": "+1/0", "above_valence_band_eV": null, "below_conduction_band_eV": null}, {"charges": "0/-1", "above_valence_band_eV": 1.98, "below_conduction_band_eV": 1.24, "kind": "hole localised at the defect"}], "formation_energy_with_fermi_level_at_valence_band_top_eV": {"+1": 1.28, "0": 1.95, "-1": 3.93}, "formation_energy_with_fermi_level_in_mid_gap_eV": 1.95, "growth_for_these_energies": {"favours_the_defect": "most", "chemical_potentials_from_elements_at_0_K_eV": {"N": -1.03, "O": -2.25}, "in_equilibrium_with": ["N₂ gas at 1000 K and 1 bar", "solid MoO₂ from the Materials Project", "solid BaMo(PO₄)₂ from the Materials Project"]}, "unpaired_electrons": {"+1": 0, "0": 1, "-1": 0}, "capture_of_a_carrier": {"charge_before": 0, "captures": "electron", "zero_phonon_line_eV": 1.23, "relaxation_energy_eV": 0.7, "mean_phonon_energy_meV": 74, "huang_rhys_factor": 9.4, "classical_barrier_to_nonradiative_capture_eV": 0.1, "emission_peak_if_radiative_eV": null, "emission_width_at_300_K_eV": null}}, "structure": {"cell": {"a": 7.475, "c": 11.254}, "sites": [["Ba", "2a", 0, 0, 0], ["Mo", "8i", 0.1219, 0.1219, 0.3697], ["P", "4c", 0, 0.5, 0], ["O", "8i", 0.1291, 0.1291, 0.5865], ["O", "8i", 0.1411, 0.1411, 0.2211], ["O", "16j", 0.1144, 0.3744, 0.9222]], "relaxed_in": "r²SCAN", "starting_structure": "a measured one from the Crystallography Open Database"}, "ground_state": {"method": "r²SCAN", "program": "our DFT code", "energy_above_hull_meV_per_atom": 0, "magnetic_order": "none"}, "notes_on_the_results": {"notes": ["Charges from +1 to −1 were calculated, in a supercell of 92 atoms whose images lie 10.6 Å apart. There, at one mean-value k-point, away from Γ, VASP relaxed eleven defect structures with PBEsol, and then, with r²SCAN, the best at each charge that the defect held. A relaxation stops, often at its first step in the second functional, once it is predicted to gain under 4 meV more in the first or 8 meV in the second, and that gain is counted. One that runs out of steps may have up to 50 meV left. The size correction (after Kumagai and Oba) uses a static permittivity of 7.6 to 9.0 by axis. Of three sites it is on the one that is lowest at a charge of −1, by 0.13 and 0.34 eV in PBEsol. Its other charges were started only there, and on another site its levels may differ.", "Aligned by the mean electrostatic potential, HSE06's valence-band top lies 0.63 eV below r²SCAN's, and its conduction-band bottom 0.26 eV above r²SCAN's, whose gap is 2.32 eV with the supercell's settings. Unless it is said below, a deep level stays put while those edges move, so its depth changes by that edge's shift.", "The level (+1/0) isn't settled, since if the localised hole comes out too deep, it comes out too near the valence band. The crossing (+1/−1) doesn't depend on that, and lies 1.32 eV above the valence-band top. At the level (0/−1) the hole is localised on and around one Mo (one with 1 N and 5 O neighbours). Its energy is taken from the orbital that it empties, in the distorted cell with that orbital filled, since r²SCAN would spread it out, and moves with the valence-band top from r²SCAN to HSE06.", "At a charge of −1, it has 3 Mo at 1.92 to 2.28 Å, where O had 3 Mo at 1.94 to 2.44 Å. At a charge of +1, it has 2 Mo at 1.87 Å, where O had 2 Mo at 1.94 Å, and lies 0.3 Å off the site. At a charge of 0 the defect has the localised hole. 34% of its orbital is on one Mo, with 34% on another Mo and 11% on one N nearby. The first Mo's 5 bonds to O, of 1.71 to 2.47 Å, shorten by between 0.00 and 0.04 Å, and its bond to N, of 1.92 Å, shortens by 0.02 Å.", "At a charge of 0 the defect can capture an electron from the conduction-band bottom, which frees 1.23 eV. The atoms then move, by 1.6 amu^½ Å in mass-weighted distance, and give 0.70 eV to phonons, so the emission peaks at 0.53 eV. Of that relaxation, 0.23 eV is the correction for the cell's size, mostly for the ions' polarisation beyond it. The motion and its forces are only those within the cell. By the forces that set off that motion, the phonons' mean energy is 74 meV, and so the Huang–Rhys factor is 9.4. That makes the band 0.54 eV wide at half its height in the cold, and 0.57 eV at 300 K. The two states' parabolas cross 0.10 eV up, which is the classical barrier to capture without light. Any error in HSE06's gap passes into these energies. Stiff modes rule the phonons' mean energy, so the Huang–Rhys factor is a lower bound. By these energies so much of what the capture frees goes to phonons that it would hardly give light, so its peak and width are only for information. The electron is taken from its band's edge, though by this method it first traps itself in this crystal, by 0.57 eV, which would lower the zero-phonon line by as much. In our tests in GaN, this method's emission peaks were 0.15 to 0.9 eV too low.", "By this method a hole also traps itself in the perfect crystal, by 0.81 eV, so no more than the rest of its depth binds it to the defect.", "These numbers aren't settled, and are only for information. Counted from the valence-band top, the runs put the level (+1/0) at 0.67 eV."]}, "run_times": {"this_property": ["Our DFT code, r²SCAN single point (23 atoms, 3×3×3 k-mesh): 10 s on 4 vCPUs (AMD EPYC).", "Our DFT code, HSE06 single point with band energies (23 atoms, 3×3×3 k-mesh, bands at 5 k-points): 2.1 min on 16 vCPUs (AMD EPYC).", "Our DFT code, r²SCAN single point with band energies (23 atoms, 75 k-points, bands at 4 k-points): 17 s on 4 vCPUs (AMD EPYC).", "Our DFT code, r²SCAN DFPT Γ-point phonons, permittivity and Born charges with their ground state (23 atoms, 75 k-points, further k-points of its own for the field's response): 71 s on 16 vCPUs (AMD EPYC).", "pydefect, finite-size charge corrections, 16 runs: 2 to 5 s each on 4 vCPUs (AMD EPYC), summing to 51 s.", "Its runs, timed or not, include those on the perfect crystal, and any on an element, but not those behind its hull of competing phases."]}}